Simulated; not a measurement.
{"material": "amorphous Ti₀.₈Ga₀.₂O₁.₉ on GaAs", "family": "amorphous insulators on silicon, germanium and other cubic channels", "design": {"channel": "GaAs", "host": "Ti", "guest": "Ga", "share": 0.2, "nitrogen": 0}, "what": "one cell of amorphous Ti₀.₈Ga₀.₂O₁.₉", "formula": "Ga8Ti32O76", "method": "Quenched from the melt with the learned potential PET-MAD, which also gave the vibrations, and relaxed with its cell in r²SCAN (our DFT code). The gap with vibrations is from one snapshot, so its difference from the gap at rest is noisy. A gap is at Γ. It passes over one filled level for every 20 anions, and up to as many empty ones that are spread over fewer than ten atoms. The number of empty levels that are passed over is 2 in r²SCAN, 1 in HSE06, and in dielectric-dependent PBE0 1 at rest and 4 in the snapshot. So those four gaps may not all end on the same level. With 1 empty level passed over in each, and the same filled ones, the gaps would be 3.47, 4.69, 5.46 and 4.85 eV. Our DFT code is version 0.2.0, and VASP is version 6.6.1, in our patched build r10. PET-MAD gives forces in two ways, as the gradient of its energy and by a quicker direct prediction, which needn't agree with it. This cell was quenched with the gradient, and the glasses in the method's own check against measurements with the direct forces. The optical permittivity is from r²SCAN in VASP.", "check_against_measurements": {"summary": "This method failed its check, against internal photoemission from one group on 12 channels and photoemission from seven groups on silicon. Between channels, a change in the insulator's conduction edge over the channel's valence edge was 0.68 eV off (root mean square), where 0.5 was allowed and predicting no change gives 0.70. A change of insulator was 0.69 eV off for electrons, against 0.64, and 0.87 for holes, against 0.92. Without silica, both were about twice as far off as predicting no change. Against internal photoemission, the conduction edges of insulators other than silica lay 0.5 eV too low on silicon, on average, and 0.5 eV too high on germanium. Barriers for holes were 0.7 eV too high on average, and Al₂O₃'s and HfO₂'s on silicon 0.9 to 2.3 eV too high. Nine of the alloy channels weren't compared, SiGe among them. The channel's gap, which the barrier for electrons subtracts, is unchecked, as are the density, the permittivity and the bonds.", "properties": {}}, "caveats": ["By our own rule, a cell is partly crystallised if its cations' strongest Bragg peak is over half a perfect crystal's. Glassy ones have 0.15 to 0.4 of it, and some lie between.", "The hybrid's gaps of these glasses can miss those of real films by about 2 eV either way. Silica's is 9.9 eV against a measured 8.9 (Afanas'ev and Stesmans, 2000)."], "quench_ps": 15.6, "partly_crystallised": false, "density_g_cm3": 3.332, "optical_permittivity_zz": 4.008, "gap_ev": {"r2scan": 3.56, "hse06": 4.694, "dielectric_dependent_pbe0": 5.46, "dielectric_dependent_pbe0_with_vibrations": 5.191}, "cations": {"Ga": {"anions_around": 4.25, "median_bond_angstrom": 1.862}, "Ti": {"anions_around": 5.062, "median_bond_angstrom": 1.907}}, "largest_force_left_ev_angstrom": 0.046, "structure_from_learned_potential": {"lattice_angstrom": [[11.781, 0.0, 0.0], [0.0, 11.781, 0.0], [0.0, 0.0, 11.781]], "sites_fractional": [["O", 0.7327, 0.0609, 0.7494], ["Ga", 0.5555, 0.8828, 0.693], ["O", 0.3352, 0.3805, 0.9128], ["O", 0.2529, 0.9881, 0.6185], ["Ti", 0.8732, 0.0339, 0.8491], ["O", 0.7346, 0.0571, 0.1963], ["Ti", 0.5749, 0.8315, 0.4544], ["O", 0.8695, 0.7753, 0.0847], ["Ti", 0.7226, 0.7034, 0.8522], ["O", 0.4194, 0.1458, 0.6328], ["O", 0.9893, 0.7982, 0.5202], ["Ti", 0.9447, 0.3443, 0.8681], ["O", 0.6993, 0.1679, 0.4113], ["Ti", 0.2134, 0.8082, 0.0019], ["O", 0.0838, 0.3373, 0.932], ["O", 0.4848, 0.3221, 0.4776], ["Ti", 0.2601, 0.1325, 0.6483], ["Ti", 0.4806, 0.2822, 0.6213], ["O", 0.0787, 0.3309, 0.1479], ["Ti", 0.7732, 0.5301, 0.3295], ["O", 0.3139, 0.3447, 0.6369], ["O", 0.2311, 0.9186, 0.8763], ["O", 0.3511, 0.7482, 0.9591], ["O", 0.6946, 0.4081, 0.4048], ["O", 0.7793, 0.3696, 0.8037], ["Ti", 0.9525, 0.7924, 0.7056], ["O", 0.224, 0.1351, 0.7926], ["O", 0.0896, 0.5298, 0.3031], ["Ti", 0.8366, 0.7551, 0.4897], ["O", 0.712, 0.5971, 0.2127], ["O", 0.0912, 0.4634, 0.5414], ["Ti", 0.7216, 0.2185, 0.772], ["O", 0.6097, 0.7118, 0.98], ["O", 0.0272, 0.6413, 0.6549], ["O", 0.6345, 0.8282, 0.8131], ["O", 0.2647, 0.3648, 0.3814], ["O", 0.6862, 0.7347, 0.4198], ["Ti", 0.4895, 0.8103, 0.9212], ["Ti", 0.5236, 0.9067, 0.1748], ["O", 0.1752, 0.9577, 0.0704], ["O", 0.6062, 0.2144, 0.8603], ["Ti", 0.1265, 0.7362, 0.5645], ["Ti", 0.3015, 0.7747, 0.3232], ["O", 0.0083, 0.5728, 0.0922], ["Ga", 0.4278, 0.1993, 0.1638], ["Ga", 0.5571, 0.3585, 0.3468], ["Ti", 0.6267, 0.0938, 0.2929], ["O", 0.7927, 0.6073, 0.981], ["O", 0.1906, 0.4973, 0.7612], ["O", 0.4573, 0.2203, 0.0176], ["O", 0.1376, 0.2127, 0.5613], ["Ga", 0.2667, 0.8787, 0.7293], ["O", 0.0862, 0.7397, 0.9451], ["O", 0.2123, 0.9012, 0.3066], ["Ti", 0.9495, 0.6817, 0.9889], ["Ga", 0.7144, 0.7037, 0.1019], ["O", 0.0517, 0.3149, 0.3755], ["O", 0.6799, 0.8468, 0.1616], ["O", 0.5025, 0.9211, 0.0184], ["O", 0.2972, 0.6133, 0.2733], ["Ga", 0.2042, 0.3556, 0.5247], ["Ti", 0.0012, 0.4587, 0.4012], ["O", 0.8569, 0.156, 0.5765], ["Ti", 0.4067, 0.6651, 0.6006], ["Ti", 0.5004, 0.3203, 0.9185], ["O", 0.6255, 0.9505, 0.5744], ["O", 0.8774, 0.6001, 0.4225], ["O", 0.3817, 0.5543, 0.4964], ["O", 0.4098, 0.5785, 0.7284], ["O", 0.884, 0.7488, 0.8441], ["O", 0.279, 0.7465, 0.6383], ["O", 0.4775, 0.0561, 0.2057], ["O", 0.9607, 0.9552, 0.1972], ["Ti", 0.8216, 0.937, 0.1295], ["Ti", 0.735, 0.4679, 0.9146], ["O", 0.818, 0.98, 0.9821], ["O", 0.603, 0.4229, 0.9754], ["O", 0.86, 0.387, 0.0063], ["O", 0.0006, 0.3357, 0.7131], ["O", 0.883, 0.4397, 0.2665], ["Ti", 0.0491, 0.4969, 0.7118], ["O", 0.2144, 0.1773, 0.0115], ["Ti", 0.1602, 0.2718, 0.2668], ["Ga", 0.9537, 0.4271, 0.1248], ["O", 0.2984, 0.2839, 0.1812], ["Ti", 0.1628, 0.5885, 0.1716], ["O", 0.484, 0.3647, 0.7586], ["Ti", 0.2121, 0.3325, 0.0205], ["O", 0.4185, 0.8107, 0.2094], ["O", 0.6553, 0.2679, 0.6272], ["O", 0.1391, 0.1212, 0.2648], ["O", 0.4262, 0.8793, 0.7775], ["Ti", 0.7499, 0.28, 0.5009], ["O", 0.9604, 0.5068, 0.8387], ["O", 0.5373, 0.7509, 0.6024], ["Ti", 0.7887, 0.0076, 0.5962], ["O", 0.5568, 0.2404, 0.25], ["O", 0.1855, 0.7411, 0.1446], ["O", 0.1932, 0.7172, 0.4324], ["O", 0.8689, 0.1909, 0.852], ["Ti", 0.1166, 0.9773, 0.2139], ["O", 0.8178, 0.9182, 0.4796], ["O", 0.8863, 0.3576, 0.5058], ["Ga", 0.9845, 0.2535, 0.5798], ["O", 0.2259, 0.488, 0.0838], ["O", 0.8949, 0.9452, 0.7025], ["Ti", 0.17, 0.0596, 0.9216], ["O", 0.0228, 0.0388, 0.8867], ["O", 0.4217, 0.7858, 0.4274], ["O", 0.5858, 0.9463, 0.3444], ["Ti", 0.3543, 0.4971, 0.3569], ["O", 0.809, 0.7372, 0.6341], ["O", 0.1001, 0.8363, 0.7021], ["Ti", 0.3376, 0.4465, 0.7657], ["O", 0.482, 0.4748, 0.2837], ["O", 0.686, 0.5725, 0.7976]]}, "structure_after_r2scan": {"lattice_angstrom": [[11.321, -0.485, -0.113], [-0.485, 12.075, 0.01], [-0.113, 0.01, 12.07]], "sites_fractional": [["O", 0.7348, 0.0542, 0.7552], ["Ga", 0.5558, 0.8693, 0.6939], ["O", 0.345, 0.3777, 0.9103], ["O", 0.2323, 0.9578, 0.6351], ["Ti", 0.8723, 0.0387, 0.8571], ["O", 0.7266, 0.0715, 0.1856], ["Ti", 0.5655, 0.8596, 0.4517], ["O", 0.8643, 0.7848, 0.0905], ["Ti", 0.7179, 0.6932, 0.8615], ["O", 0.4063, 0.1416, 0.614], ["O", 0.9824, 0.8016, 0.5503], ["Ti", 0.9462, 0.3522, 0.8595], ["O", 0.7051, 0.1873, 0.404], ["Ti", 0.2214, 0.8186, 0.0162], ["O", 0.09, 0.3573, 0.9259], ["O", 0.5343, 0.3227, 0.4895], ["Ti", 0.2494, 0.1015, 0.6509], ["Ti", 0.4882, 0.2731, 0.6269], ["O", 0.0789, 0.3343, 0.1394], ["Ti", 0.7848, 0.5408, 0.3177], ["O", 0.3403, 0.3494, 0.6271], ["O", 0.2357, 0.9183, 0.8863], ["O", 0.3528, 0.7523, 0.9678], ["O", 0.6935, 0.4279, 0.3894], ["O", 0.7728, 0.362, 0.8099], ["Ti", 0.9393, 0.8036, 0.7113], ["O", 0.241, 0.1261, 0.7944], ["O", 0.1377, 0.4866, 0.3051], ["Ti", 0.8186, 0.7622, 0.4981], ["O", 0.7087, 0.6009, 0.2079], ["O", 0.0948, 0.4006, 0.5328], ["Ti", 0.7201, 0.2084, 0.779], ["O", 0.6126, 0.715, 0.9872], ["O", 0.046, 0.5958, 0.5905], ["O", 0.6344, 0.8119, 0.8111], ["O", 0.2779, 0.3408, 0.3819], ["O", 0.6685, 0.762, 0.4219], ["Ti", 0.496, 0.814, 0.9249], ["Ti", 0.5235, 0.9271, 0.1689], ["O", 0.1879, 0.9674, 0.0744], ["O", 0.5951, 0.193, 0.858], ["Ti", 0.1202, 0.7296, 0.5634], ["Ti", 0.2842, 0.7899, 0.3167], ["O", 0.0091, 0.5816, 0.1052], ["Ga", 0.4235, 0.208, 0.1584], ["Ga", 0.5389, 0.3758, 0.3454], ["Ti", 0.6247, 0.1136, 0.2861], ["O", 0.7964, 0.6002, 0.9836], ["O", 0.2051, 0.4797, 0.74], ["O", 0.4421, 0.2011, 0.0122], ["O", 0.1404, 0.1889, 0.567], ["Ga", 0.2588, 0.8569, 0.748], ["O", 0.0883, 0.7464, 0.9608], ["O", 0.1973, 0.9146, 0.305], ["Ti", 0.9426, 0.6929, 0.005], ["Ga", 0.706, 0.7172, 0.1154], ["O", 0.0371, 0.28, 0.3558], ["O", 0.6761, 0.8552, 0.173], ["O", 0.5202, 0.9286, 0.0139], ["O", 0.3033, 0.6338, 0.2767], ["Ga", 0.2263, 0.3208, 0.5223], ["Ti", 0.0096, 0.4128, 0.3892], ["O", 0.8674, 0.1432, 0.5784], ["Ti", 0.3973, 0.6528, 0.6111], ["Ti", 0.4992, 0.3004, 0.9179], ["O", 0.6188, 0.9554, 0.5815], ["O", 0.8581, 0.6367, 0.412], ["O", 0.3501, 0.5554, 0.5002], ["O", 0.43, 0.572, 0.7337], ["O", 0.8803, 0.7482, 0.8537], ["O", 0.2757, 0.7337, 0.645], ["O", 0.4739, 0.0702, 0.2005], ["O", 0.9579, 0.9772, 0.1953], ["Ti", 0.8126, 0.9549, 0.1315], ["Ti", 0.7344, 0.4613, 0.9172], ["O", 0.8094, 0.9832, 0.9845], ["O", 0.6036, 0.4026, 0.9848], ["O", 0.8666, 0.3933, 0.9997], ["O", 0.9947, 0.3242, 0.7093], ["O", 0.8997, 0.4482, 0.2665], ["Ti", 0.0572, 0.4792, 0.6868], ["O", 0.2016, 0.1906, 0.0055], ["Ti", 0.1731, 0.2831, 0.2548], ["Ga", 0.9595, 0.4305, 0.1206], ["O", 0.3082, 0.308, 0.1659], ["Ti", 0.173, 0.591, 0.1711], ["O", 0.4955, 0.3507, 0.7625], ["Ti", 0.216, 0.3427, 0.0163], ["O", 0.4053, 0.8373, 0.1979], ["O", 0.6618, 0.25, 0.6348], ["O", 0.1707, 0.1356, 0.252], ["O", 0.427, 0.8691, 0.7836], ["Ti", 0.7195, 0.3013, 0.494], ["O", 0.9691, 0.5008, 0.8078], ["O", 0.5205, 0.7548, 0.5916], ["Ti", 0.7948, 0.0094, 0.6057], ["O", 0.5485, 0.2586, 0.2534], ["O", 0.1887, 0.7477, 0.1561], ["O", 0.179, 0.7317, 0.4271], ["O", 0.8715, 0.1913, 0.8618], ["Ti", 0.1223, 0.9948, 0.2091], ["O", 0.8229, 0.921, 0.4939], ["O", 0.8783, 0.3542, 0.4947], ["Ga", 0.9878, 0.2526, 0.5741], ["O", 0.2329, 0.5041, 0.0784], ["O", 0.9039, 0.9494, 0.717], ["Ti", 0.182, 0.061, 0.9268], ["O", 0.0293, 0.0363, 0.8932], ["O", 0.4111, 0.819, 0.4125], ["O", 0.5891, 0.9729, 0.3424], ["Ti", 0.319, 0.5087, 0.3599], ["O", 0.7941, 0.7327, 0.6416], ["O", 0.0946, 0.788, 0.7286], ["Ti", 0.3542, 0.4377, 0.7635], ["O", 0.4566, 0.4858, 0.3017], ["O", 0.6784, 0.5601, 0.8091]]}, "run_times": ["r²SCAN and HSE06 on the channel's crystal in our DFT code (8 atoms): 46 s on 16 vCPUs (Intel Xeon).", "melt and quench of the insulator on the channel with PET-MAD, 10 runs (245 atoms): 866 to 1,186 s each on 16 vCPUs (Intel Xeon).", "r²SCAN relaxation of the stack in our DFT code, 10 runs (245 atoms): 267 to 731 s each on 16 vCPUs (Intel Xeon).", "melt, quench and vibrations of the glass with PET-MAD, on its energy's gradient, 6 runs (116 atoms): 4,272 to 4,612 s each on 4 vCPUs (AMD EPYC).", "r²SCAN relaxation of the glass in our DFT code, 6 runs (116 atoms): 158 to 660 s each on 16 vCPUs (AMD EPYC).", "levels of the glass in our DFT code, once with HSE06 and twice with dielectric-dependent PBE0, 6 runs (116 atoms): 365 to 1,112 s each on 16 vCPUs (AMD EPYC, Intel Xeon)."]}